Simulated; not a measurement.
{"formula": "Cs5PtO2Se", "space_group": "P4/mmm", "property": "orbital make-up of the electronic states", "method": {"name": "r²SCAN+rVV10, with Löwdin's projections of the states", "program": "our DFT code", "known_error": "In our tests on 61 crystals, our DFT code and VASP agreed within 0.05 eV on a centre and 1 point on a share nine times in ten, but another choice of orbitals often changes a share by 10 to 60% of itself, and typically moves a centre by 0.1 eV, or by 0.3 for an early metal's d and 0.7 for a metal's p."}, "notes": ["Our DFT code projects the states on free atoms' orbitals, made orthogonal by Löwdin's method, and our own script averages over energy, so counts and shares are approximate.", "A shell's centre is the mean energy of the middle 80% of its filled states, over all its element's atoms, and its marks are the means around their 10% and 90% points. Its count includes its share of the bonds, so a formally empty shell has one too.", "What a shell has below the lowest energy that is counted, as in the 2s bands of N, O and F, is left out, so its count can be short.", "Energies are from the valence-band top, and states are counted down to −12 eV, or −17 for Cs 5p. A shell may have gaps between its marks, so its centre is a mean and needn't be a level. Weight in a distant band can pull a mark far out, and the centre too.", "The shares of the highest filled and the lowest empty state are means over any states that are degenerate with them. Those within 0.3 eV can differ, since a flatter band nearby can outweigh that state.", "The rest of the states lies in shells that aren't named, such as most elements' outer s, or in no orbital, as between the atoms. Most metals' empty p shells aren't projected on, so their neighbours' counts and shares take in part of that weight.", "The empty d shell of Cs isn't projected on, so the other atoms' shares take in part of that weight.", "These states are calculated without spin–orbit coupling, which would split Cs 5p, Pt 5d and Se 4p.", "The remaining notes are on the crystal's structure and ground state.", "Without a U, the gap in r²SCAN+rVV10 of a compound with moments on an open d shell can be several times too narrow.", "The magnetic orders were compared without spin–orbit coupling, which is strong on Pt, and can change which is lowest.", "r²SCAN+rVV10 can choose the wrong magnetic order, or give one to a crystal that really has none."], "caution": "The crystal's structure or ground state is in some doubt; see the notes after the results.", "structure": {"cell": {"a": 5.826, "c": 9.57}, "sites": [["Cs", "1a", 0, 0, 0], ["Cs", "4i", 0, 0.5, 0.2656], ["Pt", "1b", 0, 0, 0.5], ["O", "2g", 0, 0, 0.2985], ["Se", "1c", 0.5, 0.5, 0]], "relaxed_in": "r²SCAN+rVV10", "starting_structure": "a calculated one from the Alexandria database"}, "values": {"filled_shells": {"Cs 5p": {"electrons_per_atom": 5.9, "centre_eV": -9.91, "lower_mark_eV": -10.6, "upper_mark_eV": -9.4}, "Pt 5d": {"electrons_per_atom": 8.6, "centre_eV": -2.83, "lower_mark_eV": -5.2, "upper_mark_eV": -0.7}, "O 2p": {"electrons_per_atom": 5.2, "centre_eV": -3.47, "lower_mark_eV": -6.1, "upper_mark_eV": -1.1}, "Se 4p": {"electrons_per_atom": 5.3, "centre_eV": -1.82, "lower_mark_eV": -2.0, "upper_mark_eV": -1.7}}, "shares_within_0.3_eV_of_the_valence_band_top_percent": {"Pt 5d": 48, "O 2p": 47, "the rest": 5}, "shares_within_0.3_eV_of_the_conduction_band_bottom_percent": {"Pt 5d": 49, "O 2p": 45, "the rest": 6}, "shares_of_the_highest_filled_state_percent": {"O 2p": 52, "Pt 5d": 44, "the rest": 3}, "shares_of_the_lowest_empty_state_percent": {"Pt 5d": 50, "O 2p": 42, "the rest": 9}}, "ground_state": {"method": "r²SCAN+rVV10", "program": "our DFT code", "energy_above_hull_meV_per_atom": 3, "magnetic_order": "antiferromagnetic"}, "notes_on_the_results": {"notes": ["The highest energy at which Cs 5p holds most of the states is −9.23 eV, and the next band begins 3.05 eV above that.", "The remaining notes are on the crystal's structure and ground state.", "In its magnetic order, a distortion strains the crystal by up to 0.4% and shifts atoms by up to 0.05 Å, which is averaged out in the structure that is given."]}, "run_times": {"this_property": ["Our DFT code, r²SCAN+rVV10 single point with density of states (18 atoms, 45 k-points, 300-point k-mesh for the density of states, spin-polarised): 87 s on 16 vCPUs (Intel Xeon)."]}}